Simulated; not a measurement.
{"series": "S adatoms on faces of Al", "what_changes": "the face", "about": "These values are gathered from the members' own records, and the series may have further members that aren't given here. A pair of members is compared in the methods that have both. The methods disagree on it if two put it in opposite orders, each by more than any stated margin, and it's otherwise too close to tell if one is within that margin. Signs are counted likewise. A percentage is null where the mean size is within the margin. Agreement between methods doesn't show that they're right.", "quantities": [{"quantity": "adsorption energy, in eV", "methods_and_checks": ["Plane-wave PAW in the DFT code. Sites and paths were searched on a learned potential that was corrected to each member's first method, and were converged in every semilocal one, while any hybrid's values are single points. An adsorption energy is from the clean slab and the free atom, and is negative where the atom binds. Against 26 measured adsorption energies of metal atoms, nearly all on metals, r²SCAN+rVV10's median error is 26% (0.53 eV; always guessing the measured median gives 15%), and it binds too strongly in 21. That misses our mark of 10%."], "members": [{"member": "Al(100)", "r²SCAN+rVV10": -4.848, "PBEsol": -5.174, "RPBE": -4.481}, {"member": "Al(110)", "note": "Its own record lists a doubt.", "r²SCAN+rVV10": -5.112, "PBEsol": -5.26, "RPBE": -4.588}, {"member": "Al(111)", "r²SCAN+rVV10": -5.212, "PBEsol": -5.433, "RPBE": -4.709}], "agreement": {"margin": 0.02, "all methods": {"on_each_member's_sign": {"agree": 3, "disagree": 0}, "on_each_pair's_order": {"agree": 3, "disagree": 0}}, "PBEsol against r²SCAN+rVV10": {"on_each_member's_sign": {"agree": 3, "disagree": 0}, "on_each_pair's_order": {"agree": 3, "disagree": 0}, "mean_difference": -0.232, "mean_absolute_difference_as_percent_of_the_mean_size": 4.6, "mean_absolute_difference_in_changes_between_members_as_percent_of_their_mean_size": 48.9}, "RPBE against r²SCAN+rVV10": {"on_each_member's_sign": {"agree": 3, "disagree": 0}, "on_each_pair's_order": {"agree": 3, "disagree": 0}, "mean_difference": 0.465, "mean_absolute_difference_as_percent_of_the_mean_size": 9.2, "mean_absolute_difference_in_changes_between_members_as_percent_of_their_mean_size": 43.1}}}, {"quantity": "barrier for hopping, in the easiest direction, in eV", "methods_and_checks": ["Plane-wave PAW in the DFT code. Sites and paths were searched on a learned potential that was corrected to each member's first method, and were converged in every semilocal one, while any hybrid's values are single points. A barrier for hopping is the highest saddle on the lowest route that was found from the adatom's lowest site to a copy of it, less that site's energy. On flat faces, mostly of metals, r²SCAN+rVV10's barriers have a median error of 26% against 87 measurements, which misses our mark of 20%."], "members": [{"member": "Al(110)", "note": "Its own record lists a doubt.", "r²SCAN+rVV10": 0.469, "PBEsol": 0.244, "RPBE": 0.382}, {"member": "Al(111)", "r²SCAN+rVV10": 0.52, "PBEsol": 0.479, "RPBE": 0.461}], "agreement": {"margin": 0.02, "all methods": {"on_each_member's_sign": {"agree": 2, "disagree": 0}, "on_each_pair's_order": {"agree": 1, "disagree": 0}}, "PBEsol against r²SCAN+rVV10": {"on_each_member's_sign": {"agree": 2, "disagree": 0}, "on_each_pair's_order": {"agree": 1, "disagree": 0}, "mean_difference": -0.133, "mean_absolute_difference_as_percent_of_the_mean_size": 26.9, "mean_absolute_difference_in_changes_between_members_as_percent_of_their_mean_size": 360.8}, "RPBE against r²SCAN+rVV10": {"on_each_member's_sign": {"agree": 2, "disagree": 0}, "on_each_pair's_order": {"agree": 1, "disagree": 0}, "mean_difference": -0.073, "mean_absolute_difference_as_percent_of_the_mean_size": 14.8, "mean_absolute_difference_in_changes_between_members_as_percent_of_their_mean_size": 54.9}}}]}